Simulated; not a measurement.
{"step": "TaBr5* → TaBr4* + Br*", "face": "Al₃Ta(110)", "about": "Part of a network of reactions for the thermal atomic layer deposition of Al3Ta on itself. The slab was cut from the crystal at rev-vdW-DF2's lattice (a = 3.846, c = 8.550 Å), and is 8.1 Å thick, with its lowest 57% of atoms held and Al outermost. In rev-vdW-DF2 it had the lowest surface energy of 23 endings of 9 low-index faces that aren't polar, each in its smallest cell, at chemical potentials midway between those of the film's equilibria with its two neighbouring solids. In rev-vdW-DF2's tests of this slab with Cl, CO and an adatom, a finer k-mesh than the energies' moved an energy of adsorption by up to 0.01 eV (0.7%), a wider cell (where the site was the same) by 0.01 eV (0.6%), and more held layers by 0.04 eV (2.3%), where the percentages are of those energies' mean size.", "method": "Plane-wave PAW DFT in our DFT code. rev-vdW-DF2 made the structures and vibrations, from starts that learned potentials proposed, and r²SCAN+rVV10, optB88-vdW and RPBE are single points on those structures. optB88-vdW is close kin to rev-vdW-DF2, so their agreement shows little, and RPBE has no dispersion, so it binds large fragments too weakly. A star marks what is adsorbed. Each fragment is alone in its cell on a clean face, where a film that grows is crowded and rough. Energies are electronic, with no zero-point energy unless they say so. The slab is Al66Ta18, with its lowest 48 atoms held, in a cell of 1.40 nm² by 25 Å, with a dipole correction. Its k-mesh is 2×2 shifted for structures and 3×3 for energies, which are extrapolated from a Gaussian smearing of 0.2 eV. Each energy had a search for lower electronic states. rev-vdW-DF2's also tested for a magnet, and the other methods have spin only where it found one. Wavenumbers are with the slab held still, so by the reduced mass the stretch of a bond to one of its atoms is too low, by up to about half where that atom is much the lighter. Reactants and products are each at their lowest found, and apart, from runs that aren't among those timed here. For a metal complex that any cycle doses, a whole silane, H2, O2, O3 and N2O, that is only among the forms in which it lands from the gas. Free molecules and solids were relaxed in rev-vdW-DF2 too, in cells and meshes of their own, and each method has one cutoff for them and the slab. Atoms count as bonded within 1.22 times the sum of their covalent radii plus 0.1 Å, and hollows of different stacking aren't told apart.", "search": "The learned potential PET-MAD began 18 scans and 40 guesses with the bonds half made, and refined the lowest, which it also tried at 24 other places. Another learned potential climbed from 32 copies of the lowest tops. DFT tried 4 of the lowest paths, and a lower one may exist. Moves between sites and conformers are taken to be faster than the step. One calculator jumped between all these structures, which is the likely cause of any warning on its trajectory's energy.", "known_errors": ["Against 15 barriers of small molecules on Ru, Rh, Ir and NiAl, derived from measurements (three are those of functionals that match molecular beams, one of them RPBE), the mean absolute error was 0.41 eV (46% of the mean size) in rev-vdW-DF2, 0.50 (55%) in r²SCAN+rVV10, 0.35 (39%) in optB88-vdW and 0.16 (18%) in RPBE. On average rev-vdW-DF2 put the 7 from the gas 0.56 eV (77%) too low, the 5 splittings on the surface 0.29 eV (31%) too low and the 3 recombinations 0.28 eV (22%) too high. In rev-vdW-DF2, 29 differences between them of over 0.2 eV (0.87 on average) were 58% off, and 86% had the right sign. So rev-vdW-DF2 missed our pass mark (0.2 eV and 25%, with differences under 50% off and 85% right in sign). RPBE met it. Trends between faces are barely tested. No measured case had a halogen, a precursor or a large ligand, or was on Mo or a silicide.", "In all 26 whole reactions that were checked against tabulated enthalpies (of metal halides, carbonyls and RuO₄), all four methods put the way from the gaseous precursor to the film too far uphill, by a mean 1.6 to 1.9 eV a molecule (47% to 57% of the mean size). Their spread doesn't show this error, and how it's shared among the steps is unknown.", "A random 162 steps were searched again on PET-MAD alone, about three times as hard and from another seed. In rev-vdW-DF2 its top was over 0.1 eV lower (about 14% of a typical barrier) in 24, and that much higher in 11. Only 10 of the lower ones were converged saddles that lead to the products, and those were at most 0.5 eV lower.", "As a test of the program alone, VASP made r²SCAN+rVV10 single points on the same structures for 1099 steps of smaller fragments without spin. Its barriers differed from our DFT code's by a mean 0.004 eV (0.6% of their mean size), and by at most 0.03."], "outcome": "The top is a saddle that was converged on DFT's forces, with a negative curvature along its mode. DFT relaxations from its two sides gave the structures before and after it. Those could stop at 0.05 eV/Å, so either may be a shelf and no true minimum.", "top_above_the_reactants_eV": {"rev-vdW-DF2": 0.13, "r²SCAN+rVV10": 0.24, "optB88-vdW": 0.16, "RPBE": 0.19, "range": "0.11 eV, 61% of their mean size (0.11 eV without RPBE)"}, "top_above_the_free_molecule_eV": {"rev-vdW-DF2": -2.23, "r²SCAN+rVV10": -2.4, "optB88-vdW": -2.21, "RPBE": -0.73, "range": "1.67 eV, 88% of their mean size (0.19 eV without RPBE)", "signs": "agree"}, "reaction_energy_eV": {"rev-vdW-DF2": -1.2, "r²SCAN+rVV10": -1.02, "optB88-vdW": -1.17, "RPBE": -1.19, "range": "0.18 eV, 16% of their mean size (0.18 eV without RPBE)", "signs": "agree"}, "rates": {"about": "By transition-state theory, at kT/h over the highest in free energy of the top and the two sides, with no tunnelling, diffusion or count of equivalent paths. Where two fragments meet, a constant is per site, and is to be multiplied by both coverages. The adsorbate's atoms vibrate harmonically on a rigid slab, with imaginary modes and those under 50 cm⁻¹ raised to that, which understates the entropy of what is loosely bound.", "°C": [200, 300, 400], "forward": {"rev-vdW-DF2_zero_point_change_to_the_top_eV": -0.01, "rev-vdW-DF2_prefactor_over_the_top_at_300_°C_per_s": "2.0e+12", "log10_rate_constant_per_s": {"rev-vdW-DF2": [11.0, 11.2, 11.4], "r²SCAN+rVV10": [9.8, 10.3, 10.6], "optB88-vdW": [10.7, 11.0, 11.2], "RPBE": [10.3, 10.6, 10.9], "range": [1.2, 0.9, 0.8], "range_without_RPBE": [1.2, 0.9, 0.8]}}, "backward": {"rev-vdW-DF2_zero_point_change_to_the_top_eV": 0.0, "rev-vdW-DF2_prefactor_over_the_top_at_300_°C_per_s": "1.2e+12", "log10_rate_constant_per_s": {"rev-vdW-DF2": [-2.0, 0.4, 2.2], "r²SCAN+rVV10": [-1.3, 1.0, 2.7], "optB88-vdW": [-2.1, 0.4, 2.1], "RPBE": [-2.6, -0.1, 1.8], "range": [1.3, 1.1, 0.9], "range_without_RPBE": [0.8, 0.6, 0.6]}}, "from_the_gas": {"about": "Of an ideal gas that is trapped at every collision, and then either leaves or takes this step, on 15 sites a nm².", "collisions_per_site_and_s_at_10_Pa": [3400.0, 3000.0, 2800.0], "log10_chance_per_collision": {"rev-vdW-DF2": [0.0, 0.0, 0.0], "r²SCAN+rVV10": [0.0, 0.0, 0.0], "optB88-vdW": [0.0, 0.0, 0.0], "RPBE": [0.0, -0.1, -0.3], "range": [0.0, 0.1, 0.3], "range_without_RPBE": [0.0, 0.0, 0.0]}}}, "in_rev-vdW-DF2": {"apart": {"TaBr5*": "Ta to 4 Al and 1 Ta; Br to 1 Al (×4)", "TaBr4*": "Ta to 4 Al and 1 Ta; Br to 1 Al (×4)", "Br*": "Br to 2 Al"}, "along_the_path": {"before": {"eV_against_the_top_on_the_structures_mesh": -0.14, "parting_Ta1–Br5_Å": 2.67, "bonded": "Ta to 4 Al and 1 Ta; Br to 1 Al (×4)"}, "top": {"eV_against_the_top_on_the_structures_mesh": 0.0, "parting_Ta1–Br5_Å": 2.87, "bonded": "Ta to 4 Al and 1 Ta; Br to 1 Al (×2); Br to 2 Al (×2)"}, "after": {"eV_against_the_top_on_the_structures_mesh": -0.4, "parting_Ta1–Br5_Å": 4.37, "bonded": "Ta to 4 Al and 1 Ta; Br to 1 Al (×3); Br to 2 Al"}}, "at_the_top": {"bonds_to_the_slab_Å": {"Ta1–Ta(s)": [2.92], "Ta1–Al(s)": [3.0, 3.02, 3.12, 3.14], "Br2–Al(s)": [2.47], "Br3–Al(s)": [2.47], "Br4–Al(s)": [2.49, 2.95], "Br5–Al(s)": [2.51, 2.86]}, "own_bonds_Å": {"Ta1–Br2": 2.69, "Ta1–Br3": 2.69, "Ta1–Br4": 2.85, "Ta1–Br5": 2.87, "Ta1–Br6": 2.61}, "bader_charge_e": -2.05, "bader_charges_e": {"Ta1": 1.21, "Br2": -0.67, "Br3": -0.66, "Br4": -0.7, "Br5": -0.71, "Br6": -0.52}, "work_function_eV": {"clean": 4.01, "with_it": 4.89}, "d_band_centre_of_the_bonded_atoms_when_clean_eV": 0.47, "moment_of_the_cell_μB": 0.15, "largest_move_of_a_slab_atom_Å": 0.11, "wavenumbers_cm-1": "32i 11 27 41 65 71 78 90 94 102 105 132 134 150 155 165 166 184", "structure_Å": "Ta1 0.00 0.00 1.76; Br2 -1.75 1.90 2.50; Br3 1.75 1.90 2.52; Br4 2.34 -1.52 2.30; Br5 -2.38 -1.52 2.27; Br6 -0.03 -0.51 4.31; Ta(s) 0.03 0.10 -1.16; Al(s) 1.38 -2.11 0.08; Al(s) -1.36 2.26 0.08; Al(s) -1.31 -2.11 0.08; Al(s) 1.43 2.25 0.09; Al(s) 4.13 -2.05 0.01; Al(s) -4.06 -2.05 0.02"}}, "doubts": ["Some of these results are doubtful; see the notes after them."], "notes_on_the_results": {"doubts": ["The top had the program's warning on its electronic state: unconfirmed state."]}, "run_times": ["a search for a fragment's poses with the learned potential PET-MAD (90 atoms): 463 s on 16 vCPUs (AMD EPYC).", "a search for a step's saddles with the learned potential PET-MAD (90 atoms): 709 s on 16 vCPUs (AMD EPYC).", "rev-vdW-DF2 search for a saddle and its ends in our DFT code, with the learned potential PET-MAD choosing the steps, 2 runs (90 atoms): 1,278 to 2,993 s each on 16 vCPUs (AMD EPYC, Intel Xeon).", "rev-vdW-DF2 relaxation of a slab in our DFT code (84 atoms): 35 s on 16 vCPUs (AMD EPYC).", "rev-vdW-DF2 single point on a slab in our DFT code, with a search for lower electronic states, 3 runs (84 to 90 atoms): 18 to 751 s each on 16 vCPUs (AMD EPYC, Intel Xeon).", "r²SCAN+rVV10 single point on a slab in our DFT code, with a search for lower electronic states, 2 runs (84 to 90 atoms): 126 to 1,012 s each on 16 vCPUs (AMD EPYC, Intel Xeon).", "optB88-vdW single point on a slab in our DFT code, with a search for lower electronic states, 2 runs (84 to 90 atoms): 29 to 1,686 s each on 16 vCPUs (AMD EPYC, Intel Xeon).", "RPBE single point on a slab in our DFT code, with a search for lower electronic states, 2 runs (84 to 90 atoms): 28 to 328 s each on 16 vCPUs (AMD EPYC).", "searches for saddles and their ends with a learned potential, and not DFT (90 atoms): 10 s on one shared H100.", "rev-vdW-DF2 force constants of an adsorbate by finite differences in our DFT code (90 atoms): 841 s on 16 vCPUs (AMD EPYC)."]}